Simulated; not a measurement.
{"formula": "Mg2Pd4CuSb", "space_group": "R-3m", "property": "plasma frequency and Fermi velocity", "method": {"name": "r²SCAN", "program": "The DFT code and BoltzTraP2 26.3.1", "known_error": "In our tests on 28 metals, its plasma frequencies missed the measured ones by 13% in the median and were mostly too high, most of all in the magnets Fe and FeSn, at 1.7 and 2.6 times the measured."}, "notes": ["BoltzTraP2 interpolated the bands from 1248 irreducible k-points. The sums over the Fermi surface are at 300 K, without spin–orbit coupling. The plasma frequency is Drude's, unscreened. All electrons are taken to have one mean free path λ, which isn't calculated. Correlations that make electrons heavier are left out."], "values": {"plasma_frequency_eV": 4.91, "rms_fermi_velocity_1e5_m_per_s": 6.64, "resistivity_times_mean_free_path_1e-16_ohm_m2": 14.1, "lowest_plasma_frequency_eV": 3.55, "highest_plasma_frequency_eV": 5.47, "resistivity_times_mean_free_path_along_best_axis_1e-16_ohm_m2": 11.7, "resistivity_times_mean_free_path_along_worst_axis_1e-16_ohm_m2": 24.1}, "structure": {"cell": {"a": 4.436, "c": 22.037}, "sites": [["Mg", "6c", 0, 0, 0.2557], ["Pd", "6c", 0, 0, 0.1213], ["Pd", "6c", 0, 0, 0.374], ["Cu", "3a", 0, 0, 0], ["Sb", "3b", 0, 0, 0.5]], "relaxed_in": "r²SCAN", "starting_structure": "a calculated one from the Alexandria database"}, "ground_state": {"method": "r²SCAN", "program": "dft", "energy_above_hull_meV_per_atom": 46, "magnetic_order": "none"}, "notes_on_the_results": {"notes": ["The plasma frequency is 5.47 eV in the ab plane and 3.55 along c, with a root mean square of 4.91. On their own k-mesh, these sums have 0.33 states per eV and atom at the Fermi level.", "The resistivity times λ is 11.7 × 10⁻¹⁶ Ω m² in the ab plane and 24.1 along c, with a harmonic mean of 14.1."]}, "run_times": {"this_property": ["r²SCAN single point with band energies, 2 runs (8 atoms, 392 k-points): 20 s (bands at 88 k-points) and 23 s (bands at 169 k-points) on 4 vCPUs (AMD EPYC).", "r²SCAN single point with band energies, 5 runs (8 atoms, 392 k-points): from 11 s (bands at 320 k-points) to 20 s (bands at 1,248 k-points) on 16 vCPUs (AMD EPYC), summing to 72 s.", "BoltzTraP2, band interpolation and Boltzmann transport, 4 runs (8 atoms): from 5 s (4 bands, 88 irreducible k-points) to 12 s (5 bands, 1,248 irreducible k-points) on 4 vCPUs (AMD EPYC), summing to 34 s.", "Together these used 24 vCPU-minutes."]}}